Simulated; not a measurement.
{"formula": "CuRuO3F", "space_group": "P-1", "property": "magnetic ground state among collinear orders", "method": {"name": "r²SCAN", "program": "dft", "known_error": "On insulators without a U in our tests, it told rightly whether a magnet has a net moment or is an antiferromagnet in 124 of 135, missed measured ordered moments by 0.4 μB on average, and gave an order to 9 of 22 that really have none. Its competing phases and elements may have used any of our builds. Put on one zero, their energies agreed within 0.13 meV per atom in nine of ten, but about one magnetic run in fifty ended in another state."}, "notes": ["The moments are spins alone, and a site's is that within a sphere whose radius is about 0.4 of its atom's shortest bond. That holds only a third to three quarters of a 4d or 5d ion's spin.", "A label such as O3 counts that element's sites, in the structure's order.", "r²SCAN binds monovalent Cu in oxides too weakly against divalent Cu and the metal, by about 0.1 eV for each Cu atom in our test against measurement. So it makes Cu₂O unstable against CuO and Cu, though the real one is stable."], "caution": "Some of these results are doubtful; see the notes after them.", "structure": {"cell": {"a": 3.782, "b": 6.406, "c": 6.392, "alpha": 63.68, "beta": 85.61, "gamma": 81.61}, "sites": [["Cu", "2i", 0.2151, 0.3464, 0.2058], ["Ru", "2i", 0.2438, 0.1631, 0.7926], ["O", "2i", 0.189, 0.4054, 0.886], ["O", "2i", 0.2446, 0.9108, 0.146], ["O", "2i", 0.2664, 0.3514, 0.489], ["F", "2i", 0.3354, 0.8726, 0.7289]], "relaxed_in": "r²SCAN", "starting_structure": "a calculated one from the Open Quantum Materials Database"}, "values": {"magnetic_order": "antiferromagnetic", "kind_of_order_is_decided_in_this_method": true, "net_moment_μB_per_formula_unit": 0.0, "site_moments_μB": {"Cu": [0.53, -0.53], "Ru": [1.09, -1.09], "O3": [0.38, -0.38]}, "list_of_orders": [{"order": "the ground state's order (spins opposed in none of the Cu–Cu pairs at 2.93 Å, none of the Ru–Ru pairs at 3.13 Å, all at 3.18 Å, all of the Cu–Ru pairs at 3.32 Å, all at 3.39 Å and all of the Ru–Ru pairs at 3.83 Å)", "energy_meV_per_magnetic_atom": -21}, {"order": "spins opposed in none of the Cu–Cu pairs at 2.93 Å, all of the Ru–Ru pairs at 3.13 Å, none at 3.18 Å, all of the Cu–Ru pairs at 3.32 Å, all at 3.39 Å and all of the Ru–Ru pairs at 3.83 Å", "energy_meV_per_magnetic_atom": -17.4}, {"order": "spins opposed in all of the Cu–Cu pairs at 2.93 Å, all of the Ru–Ru pairs at 3.13 Å, none at 3.18 Å, none of the Cu–Ru pairs at 3.32 Å, all at 3.39 Å and all of the Ru–Ru pairs at 3.83 Å", "energy_meV_per_magnetic_atom": -8.1}, {"order": "Cu opposed to Ru (spins opposed in none of the Cu–Cu pairs at 2.93 Å, none of the Ru–Ru pairs at 3.13 Å, none at 3.18 Å, all of the Cu–Ru pairs at 3.32 Å, all at 3.39 Å and none of the Ru–Ru pairs at 3.83 Å)", "energy_meV_per_magnetic_atom": 0}]}, "ground_state": {"method": "r²SCAN", "program": "dft", "energy_above_hull_meV_per_atom": 83}, "notes_on_the_results": {"notes": ["By their coarse meshes of k-points, the list's energies can be several meV off.", "Spins are parallel out to 3.14 Å, and opposed in all of the Ru–Ru pairs at 3.20 Å and in all of the Cu–Ru pairs at 3.32 Å. The spins form alternating (−1 1 2) layers, 2.3 Å apart. The pairs that O bridges at over 140° are Ru–O–Ru at 3.78 Å (153°), all opposed.", "This is the lowest state found from 35 collinear starts. The list's distances and energies, per Cu or Ru atom, are from rougher runs with fewer k-points, on the structure relaxed from parallel spins. With the two compared states relaxed and with the full k-points, this state lies 25 meV per Cu or Ru atom below the state that parallel spins led to. Some spins of a parallel start turned over by themselves, so there is no relaxed parallel state to compare with. The list leaves out further states, from −6.7 up.", "Without a U, the gap in r²SCAN of a compound with moments on an open d shell can be several times too narrow.", "The ground state leaves out spin–orbit coupling, which is strong on Ru, and can change or remove the moments, and with them the order and any gap."]}}